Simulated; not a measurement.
{"formula": "SiC", "crystal": "3C-SiC", "space_group": "F-43m", "property": "how much a point defect lowers the lattice thermal conductivity", "of": {"defect": "Rh on C's site", "site": "4c (0.25, 0.25, 0.25)", "charge": 1, "unpaired_electrons": 0, "guest's_distance_from_that_site_in_r²SCAN_Å": 0.0, "masses_amu": {"Rh": 102.9, "C": 12.0}, "1e20_per_cm3_as_percent_of_the_atoms": 0.1}, "series": ["Defects on C's site in 3C-SiC, at a charge of +1, as scatterers of heat", "Rh on C's site in 3C-SiC, at each charge, as a scatterer of heat", "Rh on C's site in different crystals, at a charge of +1, as a scatterer of heat"], "method": {"programs": "VASP 6.6.1 for the forces, phono3py 4.13 for three-phonon scattering and the Boltzmann equation, FourPhonon 1.3 for four-phonon scattering, and our own scripts for the sum over the three lowest branches, isotope scattering (by Tamura's formula), relaxations, force constants and T-matrix", "steps": ["The defect's spin and starting structure were taken from a separate search of ours in VASP, among several structures. By that search's energies in r²SCAN, set against HSE06's band edges, this is its stable charge for Fermi levels from 0 to 2.19 eV above the valence-band top, in a gap of 2.23 eV.", "It was relaxed in r²SCAN in supercells of 64 and 216 sites, and from r²SCAN's structure in HSE06 and in PBEsol in 64, each at that method's own lattice constants, in a uniform background charge. Since one k-point can distort a defect in the small supercell, r²SCAN relaxed it there with 4 symmetric ones, and the force that one alone then leaves was taken out of the other two methods' relaxations. Its distances and stretching constants are given for the large supercell in r²SCAN, and for the small one in the other two.", "In each of those, force constants were calculated for the guest and its first neighbours, and for any far-moved or spin-bearing atoms and their neighbours, by moves of ±0.02 Å, with symmetry used for equivalent atoms. In r²SCAN's small supercell that was done for the nearest 17 atoms, out to about the second neighbours, and every method takes the outer ones' part from there. HSE06 and PBEsol take the change from the small supercell to the large one from r²SCAN. Further out, to about 8 Å, the change in the force constants comes from the defect's strain and the pure crystal's third-order constants.", "Each phonon's rate of scattering is the T-matrix's, which holds to all orders for one defect in an endless crystal (after Mingo and others, 2010). It's averaged over the defect's orientations, multiplied by the concentration, and added to the phonon's other rates. A rate that is given for a frequency is a weighted mean over the phonons within about 12% of it, each scaled to it as the fourth power (or within about 20% and as the square, for the pure crystal's). So near a sharp resonance it can be far from the rate at that very frequency. Mass and bonds interfere, so their separate parts don't add up to the whole. A resonance here is a frequency at which one scattering channel's phase shift rises through an odd multiple of π/2, where that channel scatters as strongly as it can. It may be sharp or very broad, and is counted only if the shift goes on by at least 0.1π before it falls back. The shifts are found with the crystal's spectrum smoothed over about 0.2% of its highest frequency, so a resonance that needs a sharper feature of that spectrum, such as a flat band's edge, isn't counted. In 200 tests on coarser grids of frequencies and wavevectors, 96% gave the same result within 3%. In the others the lowest resonance moved by up to 60%, or was found on only one grid.", "The pure crystal was relaxed in each method, at 0 K and with no thermal expansion. HSE06's was relaxed in r²SCAN with the hybrid's change in the forces and stress added, as found in a supercell of 64 atoms.", "Its harmonic force constants come from moving each atom by ±0.02 Å, in r²SCAN in a supercell of 216 atoms. HSE06's and PBEsol's are those, plus the method's own difference from r²SCAN in 64 atoms. Each supercell has one k-point, away from Γ, and a cutoff of 420 eV. The dipoles' long-range part has VASP's Born charges in PBEsol, and the electronic permittivity in r²SCAN from our DFT code. It's multiplied by 1.02 in HSE06 and 0.92 in PBEsol, as fitted to their distant force constants.", "Its third- and fourth-order constants were fitted to the forces in small, randomly shaken supercells, in r²SCAN and in PBEsol. HSE06 has no fit of its own. It takes r²SCAN's, with the third order multiplied by 1.02, the ratio of the two methods' cubic forces in one shaken supercell.", "The conductivity is the lattice's alone, with three-phonon, four-phonon and natural isotope scattering, and is a mean over directions unless one is named. Relaxation times were summed over a mesh of 29,791 wavevectors, except in the three lowest branches, which our own script summed over 6,000 distinct ones that crowd towards Γ. There the three- and four-phonon rates are interpolated, with the three-phonon ones near Γ calculated on meshes two and four times as fine. For longer waves than were calculated, both are taken to fall as the square of the frequency. What the full solution of the Boltzmann equation adds to the relaxation times' result was taken from a mesh of 9,261 wavevectors, and the tunnelling between branches was added."], "known_error": "This method missed our pass mark against measurements at 300 K. For 11 impurities that give few free carriers, r²SCAN's added thermal resistivity is typically off by a factor of 1.6, either way, where the mark was 1.5. The worst three are off by 2.5 to 3, and the conductivity itself typically by 22%. Of 21 pairs of their samples that differ clearly, 15 are in the right order. A twelfth impurity gave no result. It's much worse for dopants that give free carriers. For five in Si, 3C-SiC and GaN, the measured added resistivity is typically four times r²SCAN's, and can be far more, probably because the carriers' own scattering is left out. So these values aren't those of a crystal with that many free carriers. The change in the force constants is cut off beyond the nearest atoms, in every method alike. Against r²SCAN's own forces for a frozen sound wave, on ten dopants, that put the bonds' part of the scattering off by about 10% in the middle of the acoustic band, and by a typical factor of 1.5 (2.7 at worst) at the lowest frequencies tested, either way. Against published calculations of 12 defects, r²SCAN's added resistivity is within 40% for nine. For three shallow dopants it's about two to four times smaller than theirs, which we haven't explained."}, "results": {"r²SCAN": {"mean_conductivity_at_300_K_without_free_carriers_W_per_m_K": {"pure": 477, "1e17 per cm³": 475, "1e18 per cm³": 460, "1e19 per cm³": 382, "1e20 per cm³": 184, "1e21 per cm³": 47.3}, "defects_per_cm3_that_lower_it_by": {"a tenth": 3.8e+18, "half": 5.5e+19}, "with_1e20_defects_per_cm3": {"fall_at_300_K_percent": 61, "added_thermal_resistivity_at_300_K_m_K_per_kW": 3.3, "conductivity_at_300_K_with_part_of_the_scattering_W_per_m_K": {"the change of mass alone": 183, "the change of the bonds alone": 257}, "other_conductivities_W_per_m_K": {"at 200 K": {"pure": 921, "with_defects": 233}, "at 400 K": {"pure": 317, "with_defects": 152}, "at 600 K": {"pure": 190, "with_defects": 113}, "with boundaries that limit free paths to 20 nm, at 300 K": {"pure": 37.9, "with_defects": 29.7}, "with boundaries that limit free paths to 100 nm, at 300 K": {"pure": 115, "with_defects": 66.6}, "with boundaries that limit free paths to 1000 nm, at 300 K": {"pure": 282, "with_defects": 112}}, "below_which_half_of_the_heat_is_carried_by_relaxation_times_at_300_K": {"frequency_THz": {"pure": 5.7}, "free_path_nm": {"pure": 470}}, "mean_scattering_rates_of_phonons_at_300_K_per_ns": {"2 THz": {"by_the_defects": 2.3, "by_their_mass_alone": 0.86, "by_their_bonds_alone": 0.14, "in_the_pure_crystal": 1.9}, "3 THz": {"by_the_defects": 670, "by_their_mass_alone": 6.5, "by_their_bonds_alone": 0.8, "in_the_pure_crystal": 9.2}, "4 THz": {"by_the_defects": 40, "by_their_mass_alone": 42, "by_their_bonds_alone": 4.3, "in_the_pure_crystal": 8.1}, "6 THz": {"by_the_defects": 34, "by_their_mass_alone": 360, "by_their_bonds_alone": 130, "in_the_pure_crystal": 25}, "8 THz": {"by_the_defects": 97, "by_their_mass_alone": 91, "by_their_bonds_alone": 97, "in_the_pure_crystal": 28}, "12 THz": {"by_the_defects": 110, "by_their_mass_alone": 70, "by_their_bonds_alone": 95, "in_the_pure_crystal": 100}}}, "lowest_resonance": {"frequency_THz": 3.1}, "the_guest's_neighbours": [{"to": "4 Si", "distance_Å": 2.18, "stretching_constant_eV_per_Å2": 17.1}], "C's_neighbours_in_the_pure_crystal": [{"to": "4 Si", "distance_Å": 1.89, "stretching_constant_eV_per_Å2": 10.0}], "principal_stiffnesses_against_moving_that_atom_alone_eV_per_Å2": {"Rh": [23.5, 23.5, 23.5], "C in the pure crystal": [25.4, 25.4, 25.4]}}, "HSE06": {"mean_conductivity_at_300_K_without_free_carriers_W_per_m_K": {"pure": 517, "1e17 per cm³": 515, "1e18 per cm³": 500, "1e19 per cm³": 416, "1e20 per cm³": 193, "1e21 per cm³": 47.8}, "defects_per_cm3_that_lower_it_by": {"a tenth": 4e+18, "half": 5.3e+19}, "with_1e20_defects_per_cm3": {"fall_at_300_K_percent": 63, "added_thermal_resistivity_at_300_K_m_K_per_kW": 3.2, "conductivity_at_300_K_with_part_of_the_scattering_W_per_m_K": {"the change of mass alone": 190, "the change of the bonds alone": 259}, "other_conductivities_W_per_m_K": {"at 200 K": {"pure": 986, "with_defects": 241}, "at 400 K": {"pure": 344, "with_defects": 161}, "at 600 K": {"pure": 207, "with_defects": 121}, "with boundaries that limit free paths to 20 nm, at 300 K": {"pure": 39.1, "with_defects": 30.5}, "with boundaries that limit free paths to 100 nm, at 300 K": {"pure": 121, "with_defects": 69.5}, "with boundaries that limit free paths to 1000 nm, at 300 K": {"pure": 305, "with_defects": 121}}, "below_which_half_of_the_heat_is_carried_by_relaxation_times_at_300_K": {"frequency_THz": {"pure": 5.8}, "free_path_nm": {"pure": 510}}, "mean_scattering_rates_of_phonons_at_300_K_per_ns": {"2 THz": {"by_the_defects": 3.6, "by_their_mass_alone": 0.87, "by_their_bonds_alone": 0.16, "in_the_pure_crystal": 1.9}, "3 THz": {"by_the_defects": 520, "by_their_mass_alone": 6.5, "by_their_bonds_alone": 1.0, "in_the_pure_crystal": 8.5}, "4 THz": {"by_the_defects": 20, "by_their_mass_alone": 42, "by_their_bonds_alone": 9.6, "in_the_pure_crystal": 7.4}, "6 THz": {"by_the_defects": 32, "by_their_mass_alone": 350, "by_their_bonds_alone": 47, "in_the_pure_crystal": 22}, "8 THz": {"by_the_defects": 100, "by_their_mass_alone": 91, "by_their_bonds_alone": 99, "in_the_pure_crystal": 28}, "12 THz": {"by_the_defects": 110, "by_their_mass_alone": 69, "by_their_bonds_alone": 97, "in_the_pure_crystal": 91}}}, "lowest_resonance": {"frequency_THz": 2.8}, "the_guest's_neighbours": [{"to": "4 Si", "distance_Å": 2.17, "stretching_constant_eV_per_Å2": 17.6}], "C's_neighbours_in_the_pure_crystal": [{"to": "4 Si", "distance_Å": 1.88, "stretching_constant_eV_per_Å2": 10.5}], "principal_stiffnesses_against_moving_that_atom_alone_eV_per_Å2": {"Rh": [22.6, 22.6, 22.6], "C in the pure crystal": [26.1, 26.1, 26.1]}}, "PBEsol": {"mean_conductivity_at_300_K_without_free_carriers_W_per_m_K": {"pure": 463, "1e17 per cm³": 461, "1e18 per cm³": 448, "1e19 per cm³": 373, "1e20 per cm³": 176, "1e21 per cm³": 44.8}, "defects_per_cm3_that_lower_it_by": {"a tenth": 4.1e+18, "half": 5.5e+19}, "with_1e20_defects_per_cm3": {"fall_at_300_K_percent": 62, "added_thermal_resistivity_at_300_K_m_K_per_kW": 3.5, "conductivity_at_300_K_with_part_of_the_scattering_W_per_m_K": {"the change of mass alone": 173, "the change of the bonds alone": 235}, "other_conductivities_W_per_m_K": {"at 200 K": {"pure": 892, "with_defects": 223}, "at 400 K": {"pure": 306, "with_defects": 145}, "at 600 K": {"pure": 182, "with_defects": 108}, "with boundaries that limit free paths to 20 nm, at 300 K": {"pure": 37.5, "with_defects": 29.2}, "with boundaries that limit free paths to 100 nm, at 300 K": {"pure": 113, "with_defects": 65.5}, "with boundaries that limit free paths to 1000 nm, at 300 K": {"pure": 279, "with_defects": 112}}, "below_which_half_of_the_heat_is_carried_by_relaxation_times_at_300_K": {"frequency_THz": {"pure": 5.5}, "free_path_nm": {"pure": 510}}, "mean_scattering_rates_of_phonons_at_300_K_per_ns": {"2 THz": {"by_the_defects": 3.8, "by_their_mass_alone": 1.0, "by_their_bonds_alone": 0.18, "in_the_pure_crystal": 2.6}, "3 THz": {"by_the_defects": 610, "by_their_mass_alone": 8.2, "by_their_bonds_alone": 1.1, "in_the_pure_crystal": 8.7}, "4 THz": {"by_the_defects": 24, "by_their_mass_alone": 59, "by_their_bonds_alone": 9.8, "in_the_pure_crystal": 7.2}, "6 THz": {"by_the_defects": 37, "by_their_mass_alone": 270, "by_their_bonds_alone": 55, "in_the_pure_crystal": 25}, "8 THz": {"by_the_defects": 110, "by_their_mass_alone": 80, "by_their_bonds_alone": 110, "in_the_pure_crystal": 32}, "12 THz": {"by_the_defects": 110, "by_their_mass_alone": 82, "by_their_bonds_alone": 87, "in_the_pure_crystal": 100}}}, "lowest_resonance": {"frequency_THz": 2.8}, "the_guest's_neighbours": [{"to": "4 Si", "distance_Å": 2.18, "stretching_constant_eV_per_Å2": 16.7}], "C's_neighbours_in_the_pure_crystal": [{"to": "4 Si", "distance_Å": 1.89, "stretching_constant_eV_per_Å2": 10.1}], "principal_stiffnesses_against_moving_that_atom_alone_eV_per_Å2": {"Rh": [22.1, 22.1, 22.1], "C in the pure crystal": [24.3, 24.3, 24.3]}}}, "agreement": "At 300 K, 1e20 of these defects per cm³ lower the mean conductivity by 61% in r²SCAN, 63% in HSE06 and 62% in PBEsol. So the methods agree closely on the added resistivity, whose largest value is 1.09 times the smallest. Beside that of the C that it replaces, the guest's mean stiffness is 7% lower in r²SCAN, 14% lower in HSE06 and 9% lower in PBEsol. In every method the change of mass alone scatters more than that of the bonds. The lowest resonance is at 3.1 THz in r²SCAN, 2.8 THz in HSE06 and 2.8 THz in PBEsol.", "structure": {"host": {"cell_in_Å": {"r²SCAN": {"a": 4.354}, "HSE06": {"a": 4.344}, "PBEsol": {"a": 4.358}}, "sites_in_r²SCAN": [["Si", "4a", 0.0, 0.0, 0.0], ["C", "4c", 0.25, 0.25, 0.25]], "starting_structure": "a measured one from the Crystallography Open Database"}, "the_guest's_place_in_r²SCAN_as_fractions_of_the_cell": [0.249, 0.249, 0.251], "nearby_atoms_in_r²SCAN_in_Å_from_the_guest_with_x_along_a_and_y_in_the_plane_of_a_and_b": [["Rh", 0.0, 0.0, 0.0], ["Si", -1.26, -1.26, -1.26], ["Si", 1.26, 1.26, -1.26], ["Si", 1.26, -1.26, 1.26], ["Si", -1.26, 1.26, 1.26], ["C", -2.22, -2.22, 0.0], ["C", -2.22, 0.01, -2.22], ["C", 2.22, 0.01, 2.22], ["C", 0.0, -2.22, 2.22], ["C", 2.22, -2.22, -0.01], ["C", 0.01, -2.22, -2.22], ["C", -2.22, 2.22, -0.01], ["C", -2.22, 0.0, 2.22], ["C", 0.01, 2.22, 2.22], ["C", 2.22, 2.22, 0.0], ["C", 0.0, 2.22, -2.22], ["C", 2.22, 0.0, -2.22]]}, "notes": {"on all the methods": ["These values are for this defect alone, spread at random, with no clusters or precipitates. The higher concentrations may be far more than the crystal can dissolve.", "A charged defect comes with free carriers or with other defects that balance its charge, and their own scattering is left out, as is any heat that carriers conduct. For a shallow dopant, the free carriers can scatter more than the dopant does.", "The charge's pull on the ions is included only within the supercell. In 16 tests in r²SCAN, carrying it on to 11 Å by Coulomb's law typically raised the added resistivity by about 10% (from −4 to +21%), so it's probably a little low here, unless other charges screen that pull. The rates at the lowest frequencies typically rose by half, and at most nearly threefold, while some others fell. In 56 more tests it moved the lowest resonance by over 10% in about a tenth, and at most by a factor of two.", "Spin–orbit coupling is left out.", "In r²SCAN, the added resistivity at 1e20 per cm³ changes by 6.7% without the finest mesh of wavevectors, by relaxation times, and by 1.1% if the second neighbours' own force constants come from the strain alone.", "In the small supercell, one k-point leaves a force of up to 0.16 eV/Å in r²SCAN on the structure that was relaxed with several. So the defect feels its periodic images strongly there, and the other methods' differences from r²SCAN are less sure.", "The pure crystal's own force constants and scattering rates were calculated once beforehand, in 93 core-hours, which the runs below leave out.", "VASP prints its BRMIX warning once in a charged cell's first, rough run, since that starts from neutral atoms' density. That one is harmless."]}, "run_times": ["r²SCAN relaxation in VASP, 2 runs (64 to 216 atoms): 313 to 482 s each on 32 vCPUs (AMD EPYC, Intel Xeon).", "r²SCAN relaxation in VASP (64 atoms): 61 s on 16 vCPUs (Intel Xeon).", "r²SCAN force constants in VASP (64 atoms): 343 s on 16 vCPUs (AMD EPYC).", "the change in the force constants, and the supercell's stability, 4 runs: 2 to 3 s each on 4 vCPUs (AMD EPYC, Intel Xeon).", "r²SCAN force constants in VASP, 2 runs (216 atoms): 789 to 1,360 s each on 32 vCPUs (AMD EPYC).", "the change in the force constants, matched between the supercells, 3 runs: 1 to 2 s each on 4 vCPUs (Intel Xeon).", "the T-matrix, and the Boltzmann equation in phono3py, 3 runs: 269 to 296 s each on 16 vCPUs (AMD EPYC, Intel Xeon).", "the scattering's phase shifts, for any resonances, 3 runs: 71 to 91 s each on 16 vCPUs (AMD EPYC, Intel Xeon).", "HSE06 relaxation in VASP (64 atoms): 82 s on 16 vCPUs (AMD EPYC).", "HSE06 force constants in VASP (64 atoms): 609 s on 16 vCPUs (AMD EPYC).", "PBEsol relaxation in VASP (64 atoms): 53 s on 16 vCPUs (AMD EPYC).", "PBEsol force constants in VASP (64 atoms): 133 s on 16 vCPUs (AMD EPYC)."]}